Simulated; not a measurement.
{"what": "Decomposition of AlBrCl2 in the gas", "formula": "AlBrCl2", "about": "The first step by which one uncharged molecule falls into two, in the gas, which competes with atomic layer deposition. Routes of several steps, chains of radicals, reactions between molecules and those on surfaces weren't searched, and any of them can be far faster. The molecule is a precursor, a co-reactant or a possible by-product of a cycle that deposits a conductor, and may never have been made. Formulas show which atoms are joined, and no multiple bonds.", "method": {"program": "The DFT code, in Gaussian basis sets, with all electrons and scalar relativity (X2C), but for the values that are marked as in plane waves.", "search": "The learned potential OrbMol-v2 searched each species' shapes, conformers and spins. It also ranked the breaking of every bond outside a ring, and the usual eliminations, in which an atom or group moves through a ring of up to six to another that then leaves. It sought the saddles of up to six with low products. DFT followed the loss of each ligand from a metal, and what the potential found likeliest of the rest. Retro-ene steps, those that break two bonds of a ring, and most within one alkyl group weren't searched.", "structures": "The lowest few forms of each low spin, and the saddles, were relaxed in PBE0-D3(BJ), which also gave the harmonic vibrations. That used x2c-TZVPPall on C and H, and the energies' basis on other atoms.", "energies": "Single points on those structures, each with a search for lower electronic states, in x2c-TZVPPall (quadruple zeta from K on) with added diffuse functions, and with no counterpoise correction. Open shells are unrestricted, and so is a singlet where that lowers it. Each species has the spin that is lowest in ωB97M-V, which is the main method, and a saddle has the molecule's. ωB97M(2) is a double hybrid, which can fail badly for a partly filled d shell.", "CCSD(T)": "On restricted Hartree–Fock orbitals, in x2c-TZVPPall, plus MP2's change on going to x2c-QZVPPall with added diffuse functions. Hf to Hg instead have cc-pwCVTZ-PP and cc-pwCVQZ-PP, with core potentials. The valence is correlated, with any shells just under it. It isn't extrapolated to a complete basis.", "plane_waves": "Four functionals that are used on metals' surfaces are shown for comparison, and enter no rate. They are PAW single points on the same structures and spins, with 10 Å or more between periodic images, and cutoffs centred on 510 or 570 eV. RPBE has no dispersion, and optB88-vdW is close kin to rev-vdW-DF2, so their agreement shows little.", "thermal_terms": "An ideal gas of rigid rotors with unscaled harmonic vibrations, in one conformer. The entropy of modes under about 100 cm⁻¹ is damped by Grimme's formula. All the methods share these terms, and the spin–orbit shift.", "charges_and_bond_orders": "Intrinsic charges come from the DFT code's own form of intrinsic atomic orbitals, and bond orders are Wiberg–Mayer indices in similar orbitals.", "rates": "A channel with a saddle has transition-state theory's rate, with no tunnelling. One without is a rough ceiling, as no path was calculated: the equilibrium constant, times the rate at which its products would rejoin at every collision of hard spheres 5 Å across. That ceiling and kT/h cap every channel. A barrier to rejoining, a change of spin or the need to line up can make the real rate lower by powers of ten. Each is then slowed to 100 Pa of N2 by Lindemann and Hinshelwood's formula, with strong collisions and harmonic states. They're forward rates alone, and an error of 10 kJ/mol changes one 8-fold at 300 °C. The shared entropies' error can be tenfold too, and isn't in the spread."}, "check_against_measurements": "On 36 measured main-group bond enthalpies (nearly all to H, halogens or alkyls, and none of them to Ga or In), ωB97M-V is off by a mean of 10 kJ/mol (3.1%), and passes the marks that were set beforehand. Those had too few cases like this molecule's fastest channel to check it. Against 5 measured rates of silanes' and aluminium alkyls' eliminations at high pressure, the rates were off by a mean factor of 18.1 in ωB97M-V, 19.8 in PBE0-D3(BJ) and 86.0 in r²SCAN-D4. As free-energy barriers, in ωB97M-V, 8 differences between them of over 0.2 eV (0.68 on average) were 29% off, and 100% had the right sign. So ωB97M-V missed our pass mark (tenfold, with differences under 50% off and 85% right in sign). No transition metal's rate was checked, nor the slowing at low pressure.", "searched": {"starts_of_the_molecule": 20, "channels_ranked_by_the_learned_potential": 4, "saddles_sought": 0, "saddles_that_it_found": 0}, "channels": [{"reaction": "AlBrCl2 → AlCl2 + Br", "how": "a ligand leaves the metal", "products_less_the_molecule": {"enthalpy_at_298_K_kJ_per_mol": {"ωB97M-V": 410.2, "PBE0-D3(BJ)": 401.5, "r²SCAN-D4": 405.5, "ωB97M(2)": 412.4, "CCSD(T)": 413.9}, "agreement": "They agree on its sign, and span 12 kJ/mol, or 3% of ωB97M-V's.", "the_same_in_plane_waves": {"rev-vdW-DF2": 391.1, "r²SCAN+rVV10": 406.7, "optB88-vdW": 389.6, "RPBE": 370.2}, "spin–orbit_shift_within_those_kJ_per_mol (only degenerate radicals' and atoms' first-order lowering)": -15.4, "PBE0-D3(BJ)_entropy_at_298_K_and_1_bar_J_per_mol_K": 131}, "ceiling_on_the_forward_rate_at_300_°C": {"log10_per_s_in_100_Pa_of_N2": {"ωB97M-V": -23.6, "PBE0-D3(BJ)": -22.9, "r²SCAN-D4": -23.2, "ωB97M(2)": -23.8, "CCSD(T)": -24.0}, "in_ωB97M-V": {"at_high_pressure": {"log10_per_s": -20.8, "Arrhenius_energy_kJ_per_mol": 408, "log10_of_the_prefactor_per_s": 16.5}, "log10_of_the_share_of_10_Pa_of_this_reactant_that_this_step_alone_would_split_at_equilibrium": -13.2}}}, {"reaction": "AlBrCl2 → AlBrCl + Cl", "how": "a ligand leaves the metal", "products_less_the_molecule": {"enthalpy_at_298_K_kJ_per_mol": {"ωB97M-V": 484.2, "PBE0-D3(BJ)": 465.2, "r²SCAN-D4": 469.8, "ωB97M(2)": 476.7, "CCSD(T)": 476.3}, "agreement": "They agree on its sign, and span 19 kJ/mol, or 4% of ωB97M-V's.", "the_same_in_plane_waves": {"rev-vdW-DF2": 456.6, "r²SCAN+rVV10": 470.6, "optB88-vdW": 454.2, "RPBE": 435.8}, "spin–orbit_shift_within_those_kJ_per_mol (only degenerate radicals' and atoms' first-order lowering)": -3.7, "PBE0-D3(BJ)_entropy_at_298_K_and_1_bar_J_per_mol_K": 138}, "ceiling_on_the_forward_rate_at_300_°C": {"log10_per_s_in_100_Pa_of_N2": {"ωB97M-V": -30.0, "PBE0-D3(BJ)": -28.3, "r²SCAN-D4": -28.8, "ωB97M(2)": -29.4, "CCSD(T)": -29.3}, "in_ωB97M-V": {"at_high_pressure": {"log10_per_s": -27.0, "Arrhenius_energy_kJ_per_mol": 483, "log10_of_the_prefactor_per_s": 17.0}, "log10_of_the_share_of_10_Pa_of_this_reactant_that_this_step_alone_would_split_at_equilibrium": -16.4}}}], "these_channels_together": {"conditions": "10 Pa of the vapour in 100 Pa of N2. In ωB97M-V at 300 °C the fastest is AlBrCl2 → AlCl2 + Br, which has only a ceiling. It's for single molecules, with no oligomer counted.", "fastest_of_them_at_300_°C": "the same in every method", "log10_of_the_ceiling_on_the_forward_rate_per_s": {"100 °C": {"ωB97M-V": -43.0, "PBE0-D3(BJ)": -41.8, "r²SCAN-D4": -42.4, "ωB97M(2)": -43.3, "CCSD(T)": -43.5}, "200 °C": {"ωB97M-V": -31.2, "PBE0-D3(BJ)": -30.3, "r²SCAN-D4": -30.7, "ωB97M(2)": -31.5, "CCSD(T)": -31.6}, "300 °C": {"ωB97M-V": -23.6, "PBE0-D3(BJ)": -22.9, "r²SCAN-D4": -23.2, "ωB97M(2)": -23.8, "CCSD(T)": -24.0}, "400 °C": {"ωB97M-V": -18.4, "PBE0-D3(BJ)": -17.7, "r²SCAN-D4": -18.0, "ωB97M(2)": -18.5, "CCSD(T)": -18.6}}, "spread_across_methods_in_powers_of_ten": {"100 °C": 1.7, "200 °C": 1.3, "300 °C": 1.1, "400 °C": 0.9}, "°C_at_which_the_ceiling_on_the_forward_rate_reaches_0.01_per_s": {"ωB97M-V": "over 800", "PBE0-D3(BJ)": "over 800", "r²SCAN-D4": "over 800", "ωB97M(2)": "over 800", "CCSD(T)": "over 800"}, "°C_at_which_AlBrCl2 → AlCl2 + Br_alone_would_split_1%_of_10_Pa_of_its_reactant_at_equilibrium": {"ωB97M-V": "over 800", "PBE0-D3(BJ)": "over 800", "r²SCAN-D4": "over 800", "ωB97M(2)": "over 800", "CCSD(T)": "over 800"}}, "species": [{"species": "AlBrCl2", "spin_in_ωB97M-V": "singlet", "in_PBE0-D3(BJ)": {"ligands": [{"ligand": "Br", "count": 1, "distances_Å": {"Al–Br": [2.22]}, "summed_bond_order": 1.04, "intrinsic_charge_e": -0.28}, {"ligand": "Cl", "count": 2, "distances_Å": {"Al–Cl": [2.07]}, "summed_bond_order": 0.96, "intrinsic_charge_e": -0.35}], "centre's_charge_e": {"intrinsic": 0.97, "Bader": 2.37}, "dipole_moment_D": 0.26, "highest_filled_level_eV": -8.96, "orbital_gap_eV": 7.39, "zero_point_energy_kJ_per_mol": 11.6, "entropy_at_298_K_J_per_mol_K": 334, "atoms_Å": "Al 0.000 0.000 0.000; Br 0.403 -0.878 1.999; Cl -1.757 -0.446 -0.999; Cl 1.380 1.270 -0.877"}}, {"species": "AlCl2", "spin_in_ωB97M-V": "doublet", "in_PBE0-D3(BJ)": {"ligands": [{"ligand": "Cl", "count": 2, "distances_Å": {"Al–Cl": [2.101]}, "summed_bond_order": 1.0, "intrinsic_charge_e": -0.36}], "centre's_charge_e": {"intrinsic": 0.72, "Bader": 1.63}, "atoms_Å": "Al 0.000 0.000 0.000; Cl 0.982 0.994 1.569; Cl 0.280 -2.070 -0.223"}}, {"species": "Br", "spin_in_ωB97M-V": "doublet"}, {"species": "AlBrCl", "spin_in_ωB97M-V": "doublet", "in_PBE0-D3(BJ)": {"ligands": [{"ligand": "Br", "count": 1, "distances_Å": {"Al–Br": [2.261]}, "summed_bond_order": 1.08, "intrinsic_charge_e": -0.28}, {"ligand": "Cl", "count": 1, "distances_Å": {"Al–Cl": [2.102]}, "summed_bond_order": 1.0, "intrinsic_charge_e": -0.36}], "centre's_charge_e": {"intrinsic": 0.64, "Bader": 1.59}, "atoms_Å": "Al 0.000 0.000 0.000; Br 1.503 1.522 0.733; Cl -1.216 0.471 -1.649"}}, {"species": "Cl", "spin_in_ωB97M-V": "doublet"}], "relaxed_again_in_plane_waves": {"method": "From the same search, relaxed in rev-vdW-DF2 with the spin held, and with vibrations by finite differences. Its entropy is harmonic, at 1 bar, with softer modes raised to 50 cm⁻¹.", "species": [{"species": "AlBrCl2", "in_rev-vdW-DF2": {"spin": "singlet", "entropy_at_298_K_J_per_mol_K": 336, "wavenumbers_cm⁻¹_(imaginary_as_negative)": "116 128 182 310 543 596"}}]}, "run_times": ["search over shapes, conformers and spins, with the learned potential OrbMol-v2, 3 runs (3 to 4 atoms): 11 to 15 s each on 4 vCPUs (AMD EPYC, Intel Xeon).", "rev-vdW-DF2 relaxations and vibrations in plane waves, in the DFT code (4 atoms): 435 s on 8 vCPUs (AMD EPYC).", "single points in four functionals in plane waves, in the DFT code, 6 runs (1 to 4 atoms): 55 to 276 s each on 8 vCPUs (AMD EPYC).", "PBE0-D3(BJ) relaxations and vibrations, in the DFT code, 5 runs (1 to 4 atoms): 5 to 107 s each on 4 vCPUs (AMD EPYC).", "single points in four functionals, with PBE0's charges and bond orders, in the DFT code, 5 runs (1 to 4 atoms): 4 to 38 s each on 4 vCPUs (AMD EPYC).", "survey of the ways to fall apart, with the learned potential OrbMol-v2 (4 atoms): 29 s on 4 vCPUs (Intel Xeon).", "CCSD(T) in a triple-zeta basis, and MP2 in a quadruple-zeta one, in the DFT code (4 atoms): 15 s on 8 vCPUs (AMD EPYC).", "CCSD(T) in a triple-zeta basis, and MP2 in a quadruple-zeta one, in the DFT code, 4 runs (1 to 3 atoms): 3 to 26 s each on 4 vCPUs (AMD EPYC)."]}